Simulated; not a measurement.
{"formula": "CsZnF3", "space_group": "P6_3/mmc", "property": "refractive index and optical absorption", "method": {"name": "r²SCAN by independent particles, moved to HSE06's gap, without excitons, local fields, phonons or spin–orbit coupling", "program": "dft", "known_error": "In our tests on 54 crystals with direct gaps over 1.2 eV, it missed the refractive index measured below the gap by 3% on average, while Abbe numbers were about a quarter too high, and absorption near the edge was often only half the measured."}, "notes": ["The onsets rest on HSE06's gap, which is too narrow in such halides, and leave out excitons, which lower a real edge and so take back part of that error. In our tests on five, that gap lay from 1.5 eV under the measured edge of absorption to 0.3 above it.", "The remaining notes are on the crystal's structure and ground state.", "The gap of a halide in r²SCAN is typically 25 to 35% too narrow, by our tests."], "caution": "The crystal's structure or ground state is in some doubt; see the notes after the results.", "structure": {"cell": {"a": 6.266, "c": 5.276}, "sites": [["Cs", "2c", "1/3", "2/3", 0.25], ["Zn", "2a", 0, 0, 0], ["F", "6h", 0.8568, 0.7136, 0.25]], "relaxed_in": "r²SCAN", "starting_structure": "a calculated one, made by putting other elements into a structure from the Materials Project or the Crystallography Open Database and relaxing it with the learned potential PET-OMat"}, "values": {"refractive_index_at_long_wavelengths": 1.49, "electronic_permittivity": 2.23, "refractive_index_at_589_nm": 1.5, "refractive_index_at_589_nm_by_polarisation": {"across c": 1.5, "along c": 1.51}, "birefringence_at_long_wavelengths": 0.014, "birefringence_at_589_nm": 0.015, "abbe_number": 88, "onset_of_direct_absorption_at_1_per_μm_eV": 8.36, "onset_above_band_gap_eV": 1.08, "onset_of_direct_absorption_at_10_per_μm_eV": 8.88, "direct_absorption_at_589_nm_per_μm": 0, "efficiency_of_an_ideal_solar_cell_0.5_μm_thick_by_direct_absorption_percent": 0.0}, "ground_state": {"method": "r²SCAN", "program": "dft", "energy_above_hull_meV_per_atom": 18, "magnetic_order": "none"}, "notes_on_the_results": {"notes": ["Every transition is moved up by 1.58 eV, which makes the least direct gap 7.28 eV, as in HSE06. That is also its band gap.", "The transition across r²SCAN's least direct gap, at Γ, is forbidden or nearly so: its Kane energy 2|p|²/m is under 0.01 eV. The first transition at that point whose mean Kane energy is 1 eV or more lies 1.10 eV higher.", "Direct absorption that is under 1 per μm, but can still matter in a thick piece, begins at the least direct gap of 7.28 eV.", "Some polarisation reaches 1 per μm at 8.36 eV, and at 8.77 eV all of them do, a spread of 0.41 eV. By axis, it is first reached at 8.36 eV across c and 8.77 eV along c.", "Up to 14 eV, the mean ε₂, smoothed by 0.1 eV, has a peak of 1.8 at 10.1 eV.", "The remaining notes are on the crystal's structure and ground state.", "The crystal lies 18 meV per atom above another structure of this formula, one from our own calculations in space group R-3m."]}, "run_times": {"this_property": ["HSE06 single point with band energies (10 atoms, 36 k-points, bands at 2 k-points): 21 s on 16 vCPUs (Intel Xeon).", "r²SCAN single point with independent-particle optics (10 atoms, 150 k-points, 81 bands, k·p interpolation between the k-points): 52 s on 4 vCPUs (Intel Xeon).", "r²SCAN single point with independent-particle optics (10 atoms, 150 k-points, 1 k-point for the optics, 25 empty bands): 14 s on 4 vCPUs (Intel Xeon).", "Together these used 10 vCPU-minutes."]}}